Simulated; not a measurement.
{"formula": "TlAgUSe4", "space_group": "P-1", "property": "orbital make-up of the electronic states", "method": {"name": "r²SCAN+rVV10, with Löwdin's projections of the states", "program": "our DFT code", "known_error": "In our tests on 61 crystals, our DFT code and VASP agreed within 0.05 eV on a centre and 1 point on a share nine times in ten, but another choice of orbitals often changes a share by 10 to 60% of itself, and typically moves a centre by 0.1 eV, or by 0.3 for an early metal's d and 0.7 for a metal's p."}, "notes": ["Our DFT code projects the states on free atoms' orbitals, made orthogonal by Löwdin's method, and our own script averages over energy, so counts and shares are approximate.", "A shell's centre is the mean energy of the middle 80% of its filled states, over all its element's atoms, and its marks are the means around their 10% and 90% points. Its count includes its share of the bonds, so a formally empty shell has one too.", "Energies are from the Fermi level, and states are counted down to −12 eV, or −17 for Tl 6s, Tl 6p, U 6d and Se 4p. A shell may have gaps between its marks, so its centre is a mean and needn't be a level. Weight in a distant band can pull a mark far out, and the centre too.", "In reality the 5f states of U are much changed by spin–orbit coupling and by correlation, which are left out, so their figures are only a rough guide.", "Densities of states are of both spins, and are converged to about 5%, except beside narrow peaks and in dips. Those at the Fermi level are averaged over about 0.1 eV, so beside a steep edge they take in its tail.", "The rest of the states lies in shells that aren't named, such as most elements' outer s, or in no orbital, as between the atoms. Most metals' empty p shells aren't projected on, so their neighbours' counts and shares take in part of that weight.", "The d shell of U is wide enough to take in part of the neighbours' states, so its weight in the filled states and at the Fermi level can be too high.", "These states are calculated without spin–orbit coupling, which would split Se 4p and Tl 6p.", "The remaining notes are on the crystal's structure and ground state.", "A partly filled 5f shell has several states in r²SCAN, and a calculation can end in one that is up to 0.1 eV per atom above the lowest, with another gap and another ranking of the magnetic orders. An order of the 5f electrons can distort a crystal far more here than it really does: in our tests it strained a cubic one by 3.5%.", "The ground state's moments on uranium are the spins alone, without the orbital moments that spin–orbit coupling brings. The real moments on uranium, and their order, may be quite different, or they may vanish.", "r²SCAN puts the filled 5f levels of uranium too high and the empty ones too low, which can close a gap, and then makes its magnetic order unreliable.", "r²SCAN+rVV10 can give a metal moments that are too large, or that the real one lacks, and can choose the wrong order."], "caution": "The crystal's structure or ground state is in some doubt; see the notes after the results.", "values": {"filled_shells": {"Tl 6s": {"electrons_per_atom": 1.9, "centre_eV": -4.69, "lower_mark_eV": -6.2, "upper_mark_eV": -1.2}, "Tl 6p": {"electrons_per_atom": 1.0, "centre_eV": null, "lower_mark_eV": null, "upper_mark_eV": -1.1}, "Ag 4d": {"electrons_per_atom": 9.7, "centre_eV": -4.31, "lower_mark_eV": -5.2, "upper_mark_eV": -2.3}, "U 6d": {"electrons_per_atom": 2.5, "centre_eV": null, "lower_mark_eV": null, "upper_mark_eV": -1.3}, "U 5f": {"electrons_per_atom": 2.9, "centre_eV": -0.95, "lower_mark_eV": -2.5, "upper_mark_eV": -0.4}, "Se 4p": {"electrons_per_atom": 4.3, "centre_eV": -2.72, "lower_mark_eV": -5.4, "upper_mark_eV": -0.9}}, "states_at_the_fermi_level_per_eV_per_atom": 0.16, "mean_states_per_eV_per_atom_in_ranges_from_the_fermi_level": {"−1.5 to 0 eV": 0.76, "−0.3 to 0 eV": 0.17, "0 to 0.3 eV": 0.24, "0 to 1.5 eV": 0.71}, "shares_at_the_fermi_level_percent": {"U 5f": 47, "Se 4p": 39, "U 6d": 3, "Ag 4d": 3, "Tl 6p": 1, "Tl 6s": 1, "the rest": 6}, "states_at_the_fermi_level_per_eV_per_atom_of_its_element": {"Tl 6s": 0.008, "Tl 6p": 0.008, "Ag 4d": 0.033, "U 6d": 0.039, "U 5f": 0.52, "Se 4p": 0.11}}, "structure": {"cell": {"a": 5.596, "b": 7.349, "c": 9.425, "alpha": 67.8, "beta": 89.48, "gamma": 88.92}, "sites": [["Tl", "2i", 0.2414, 0.2516, 0.0562], ["Ag", "2i", 0.2907, 0.7362, 0.7247], ["U", "2i", 0.2544, 0.2194, 0.5626], ["Se", "2i", 0.0092, 0.5335, 0.2977], ["Se", "2i", 0.2456, 0.9666, 0.864], ["Se", "2i", 0.2485, 0.9367, 0.416], ["Se", "2i", 0.4672, 0.5538, 0.2955]], "relaxed_in": "r²SCAN+rVV10", "starting_structure": "a calculated one from the Alexandria database"}, "ground_state": {"method": "r²SCAN+rVV10", "program": "our DFT code", "energy_above_hull_meV_per_atom": 72, "magnetic_order": "ferromagnetic", "kind_of_order_is_decided_in_this_method": false}, "notes_on_the_results": {"notes": ["Part of Tl 6p lies far down, among the s bands, which pull its lower mark down to −12.8 eV, and can pull its centre too, which comes out at −4.21 eV, so neither is given as a value.", "Part of U 6d lies far down, among the s bands, which pull its lower mark down to −12.9 eV, and can pull its centre too, which comes out at −4.37 eV, so neither is given as a value.", "Within 1.5 eV of the Fermi level the density of states, per eV and atom and averaged over about 0.1 eV, is highest (1.76) at +1.40 eV. Within 1.5 eV of the Fermi level it is lowest (0.14) at −0.15 eV.", "The remaining notes are on the crystal's structure and ground state.", "The crystal's relaxation began in space group P2_1/m with 14 atoms in the primitive cell, and didn't keep that symmetry.", "The magnetic order is undecided, since an order that lay near or below parallel spins in rougher runs has no final run on this structure."]}, "run_times": {"this_property": ["Our DFT code, r²SCAN+rVV10 single point with density of states (28 atoms, 4×4×4 k-mesh, 8×8×8 k-mesh for the density of states, spin-polarised): 9.2 min on 16 vCPUs (AMD EPYC)."]}}